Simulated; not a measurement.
{"formula": "Er2V2O7", "space_group": "Fd-3m", "property": "a calculation that gave no result", "of": {"calculation": "a slab", "settings": {"faces": 3, "most_electrons": 3000, "hybrid_electrons": 1200, "states": true, "thickness": 12, "hybrid": true}, "face": "(1 1 1)"}, "method": {"name": "a slab, for the crystal as relaxed in r²SCAN+U (U = 1 eV on V)", "program": "our DFT code"}, "notes": ["The remaining notes are on the crystal's structure and ground state.", "Er is calculated as trivalent, with its 4f electrons held in the core, so their moment and levels are left out. Its PAW file is pslibrary's, regenerated with an added f projector that was set by agreement with VASP.", "r²SCAN+U can choose the wrong magnetic order, or give one to a crystal that really has none.", "A U can give moments to a compound with one d electron that really has none, as it does the metal SrVO₃, and VO₂, whose ions really pair."], "caution": "Some of these results are doubtful; see the notes after them.", "structure": {"origin_choice": 2, "cell": {"a": 9.935}, "sites": [["Er", "16c", 0, 0, 0], ["V", "16d", 0.5, 0.5, 0.5], ["O", "8a", 0.125, 0.125, 0.125], ["O", "48f", 0.4184, 0.125, 0.125]], "relaxed_in": "r²SCAN+U (U = 1 eV on V)", "starting_structure": "a calculated one from the Materials Project"}, "ground_state": {"method": "r²SCAN+U", "program": "our DFT code", "energy_above_hull_meV_per_atom": 37, "magnetic_order_without_4f_moments": "ferromagnetic"}, "notes_on_the_results": {"notes": ["Those differ slightly, which adds to the error of any difference between the runs, and can by itself fail a check.", "The slab of (1 1 1) gave no values. A run needed more time or memory than it was given.", "The remaining notes are on the crystal's structure and ground state.", "Learned potentials relaxed some other structures of this formula and put them higher, and DFT didn't calculate them, so one may still be lower."]}, "run_times": {"this_calculation": ["The learned potential PET-OMat, first guess at the structure, which DFT may not use (22 atoms): 8 s on 4 vCPUs (Intel Xeon).", "The learned potential PET-OMat, screening and relaxations of candidate slabs, 5 runs: from 10 s (at most 96 atoms) to 7.3 min (at most 200 atoms, 4 faces) on 16 vCPUs, summing to 16 min.", "Our DFT code, r²SCAN+U single point, 4 runs (spin-polarised, cell with vacuum): from 8.5 min (132 atoms, 12 k-points) to 2.3 h (176 atoms, 32 k-points) on 32 vCPUs, summing to 3.2 h.", "Our DFT code, r²SCAN+U single point, 8 runs (spin-polarised): from 17 s (44 atoms, 72 k-points) to 36 min (176 atoms, 8 k-points, cell with vacuum) on 16 vCPUs, summing to 1.8 h.", "Our DFT code, r²SCAN+U single point, 2 runs (22 atoms, 120 k-points, spin-polarised): 97 s to 2.2 min each on 4 vCPUs (Intel Xeon).", "Our DFT code, r²SCAN+U single point, unfinished (132 atoms, 40 k-points, spin-polarised, cell with vacuum): 80 min on 32 vCPUs (Intel Xeon).", "Our DFT code, r²SCAN+U single point, with its SCF unconverged (110 atoms, 12 k-points, spin-polarised, cell with vacuum): 50 min on 32 vCPUs (Intel Xeon).", "Our DFT code, r²SCAN+U single point, out of memory (110 atoms, 12 k-points, spin-polarised, cell with vacuum): 17 s on 16 vCPUs (Intel Xeon).", "Our DFT code, r²SCAN+U single point, out of memory (176 atoms, 32 k-points, spin-polarised, cell with vacuum): 14 s on 32 vCPUs (Intel Xeon).", "Our DFT code, r²SCAN+U single point (110 atoms, 12 k-points, spin-polarised, cell with vacuum): 27 min on 32 vCPUs (Intel Xeon).", "Our DFT code, r²SCAN+U relaxation in a fixed cell, 4 runs (spin-polarised): from 2.9 min (22 atoms, 120 k-points, 6 steps) to 30 min (110 atoms, 24 k-points, cell with vacuum, 7 steps) on 16 vCPUs, summing to 78 min.", "Our DFT code, r²SCAN+U single point with band energies (110 atoms, 48 k-points, bands at 17 k-points, spin-polarised, cell with vacuum): 29 min on 16 vCPUs (Intel Xeon).", "Our DFT code, r²SCAN+U single point with band energies, 2 runs (22 atoms, bands at 1 k-point, spin-polarised): 25 s (3×3×3 k-mesh) and 32 s (4×4×4 k-mesh) on 4 vCPUs (Intel Xeon).", "Our DFT code, HSE06 single point with band energies (22 atoms, 3×3×3 k-mesh, bands at 2 k-points, spin-polarised): 2.0 min on 16 vCPUs (Intel Xeon).", "Together these used 249 vCPU-hours."]}}